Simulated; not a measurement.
{"formula": "PbBiVO5", "space_group": "P-1", "property": "lattice thermal conductivity", "of": {"temperature_K": 300}, "method": {"name": "the phonons' Boltzmann equation with three-phonon, four-phonon and isotope scattering, and wave-like tunnelling between branches, on forces from r²SCAN", "program": "The DFT code, phono3py 4.13 and FourPhonon 1.3, with our own scripts for the force constants", "known_error": "In our tests near 300 K, some in PBEsol, crystals that were too anharmonic for this method or had imaginary modes came out at 0.3 to 4 times the measured value."}, "notes": ["The crystal is taken as perfectly ordered, and any mixing of its elements on one kind of site, as in a solid solution, would usually lower the conductivity, and greatly if their masses differ widely.", "Wavevectors q are in the reciprocal axes of the conventional cell.", "The vibrations are calculated without spin–orbit coupling, which can shift them with such heavy atoms.", "The remaining notes are on the crystal's structure and ground state.", "With spin–orbit coupling a gap in r²SCAN is usually too narrow, so it needn't be nearer the real one than the gap without."], "caution": "Some of these results are doubtful; see the notes after them.", "values": {"conductivity_W_per_m_K": null}, "structure": {"cell": {"a": 5.877, "b": 7.129, "c": 7.181, "alpha": 105.46, "beta": 111.28, "gamma": 99.47}, "sites": [["Pb", "2i", 0.1669, 0.1127, 0.3206], ["Bi", "2i", 0.4087, 0.7442, 0.9654], ["V", "2i", 0.1766, 0.6543, 0.3661], ["O", "2i", 0.0423, 0.4007, 0.2025], ["O", "2i", 0.0551, 0.2327, 0.6383], ["O", "2i", 0.2588, -0.0057, 0.9587], ["O", "2i", 0.3652, 0.6764, 0.622], ["O", "2i", 0.3717, 0.792, 0.2889]], "relaxed_in": "r²SCAN", "starting_structure": "a calculated one from the Materials Project"}, "ground_state": {"method": "r²SCAN", "program": "dft", "energy_above_hull_meV_per_atom": 0, "magnetic_order": "none"}, "notes_on_the_results": {"notes": ["The conductivity isn't settled, since at 300 K the calculated widths of its phonons are on average 11.2% of their frequencies, and we trust this perturbation theory only up to 8%. Without four-phonon scattering, whose calculated rates are unsure once they are so high, the mean width would be 7.3%. The fitted force constants give no imaginary phonon.", "The solution itself came to 0.79 W/(m K), as a mean over directions. That and the figures below may be far off, and count as no values. In our tests, crystals that were too anharmonic mostly came out at 0.4 to 0.9 times their measured conductivities, but CuI at 4 times. The force constants were fitted to the forces in 142 randomly displaced supercells, with Born charges found by perturbation theory with r²SCAN.", "By direction, the solution came to 0.69 W/(m K) along a, 0.75 along b and 0.90 along c, and its principal values are 0.59, 0.86 and 0.92. The lowest lies 35° from a.", "The heat capacity is 2.05 MJ/(m³ K). In displacements as large as classical thermal motion's, the cubic forces are 15% of the harmonic ones. The strongest bonds set that figure, which says little of a loosely held atom. Over all the modes, most of which carry little heat, the phonons' widths are on average 11.2% of their frequencies, and would be 7.3% without four-phonon scattering. Four-phonon collisions make 32% of the scattering of those that carry the heat.", "Half of the heat is carried by phonons below 68 cm⁻¹, and nine tenths below 430, in a spectrum that reaches 890 and whose widest gap runs from 545 to 733. Half is carried by free paths of over 0.93 nm, in modes that hold 4.6% of the heat capacity. Half is carried by phonons that are faster than 1.7 km/s, and half by those that live longer than 0.64 ps. These medians follow whichever modes still carry the heat, so more scattering can raise them.", "By frequency, in steps of 100 cm⁻¹ from zero, the shares of the heat are 55, 11, 12, 10, 3, 2, 0 and 5%, with 3% above 800. By branch, counted from the lowest at each wavevector, the first 6 carry 12, 22, 9, 2, 1 and 1%, and the other 42 together 52%.", "These are the 8 modes with the largest shares of the heat on this mesh of 441 wavevectors, each with its number of equivalent wavevectors, its frequency, speed and lifetime, and their joint share: branch 2 at q = (0, 1/7, 0), ×2, 15 cm⁻¹, 2.0 km/s, 13 ps, 1.9%; branch 2 at q = (1/9, 0, −1/7), ×2, 11 cm⁻¹, 1.7 km/s, 16 ps, 1.7%; branch 3 at q = (0, 1/7, 0), ×2, 24 cm⁻¹, 3.2 km/s, 4.4 ps, 1.5%; branch 2 at q = (0, 1/7, −1/7), ×2, 21 cm⁻¹, 2.4 km/s, 6.9 ps, 1.4%; branch 2 at q = (0, 0, 1/7), ×2, 17 cm⁻¹, 2.7 km/s, 5.3 ps, 1.3%; branch 3 at q = (0, 0, 1/7), ×2, 27 cm⁻¹, 3.1 km/s, 3.6 ps, 1.2%; branch 3 at q = (0, 1/7, −1/7), ×2, 27 cm⁻¹, 2.9 km/s, 4.1 ps, 1.2%; branch 2 at q = (1/9, 1/7, −1/7), ×2, 26 cm⁻¹, 2.3 km/s, 6.4 ps, 1.0%. The modes nearest Γ also stand for the longer waves that the mesh misses, so their shares, and those of the lowest frequencies, depend on the mesh. The four-phonon rates are sampled at random, so the lifetime and share of a mode that is scattered mostly that way can be far off.", "It would be 31% higher without four-phonon scattering, the same with one isotope of each element, and the same by relaxation times, which treat every collision as resisting the flow. Tunnelling between modes gives 51% of it, or 0.41 W/(m K), which is left out of the shares of the heat above. Our own correction for the longest sound waves, which phono3py's mesh samples poorly, gives 4% of the conductivity. In grains of 100 nm, whose walls scatter every phonon, it is 0.77 W/(m K), or 97% as much. That includes 0.41 W/(m K) of tunnelling, which was calculated again with the walls' scattering added to the modes' widths. Of the heat in those grains, tunnelling aside, half is carried below 79 cm⁻¹ and nine tenths below 497, and the lowest three branches carry 41%. With tunnelling, the conductivity within such a grain is 0.68 W/(m K) along a, 0.73 along b and 0.88 along c. Tunnelling isn't calculated again for the mean values without four-phonon scattering and with one isotope of each element, but is held at 0.41 W/(m K).", "By the fitted force constants, the lowest optical mode at Γ is 44 cm⁻¹, with 77% of its kinetic energy on Pb and 11% on O; and the lowest mode of the waves that double the cell, at q = (0, 1/2, 1/2), is 23 cm⁻¹, with 43% of its kinetic energy on Bi, 37% on Pb and 13% on O. Under 40 cm⁻¹ the fit can be off by tens of cm⁻¹, and can hide a weak instability. A mode can be low because its atoms are heavy, so these shares needn't show which atom is held most loosely.", "At 300 K its phonons are strongly damped. Heat then also shifts their frequencies, which is left out, and can change the value by a third or more.", "A separate calculation of its harmonic spectrum, by frozen waves, found no imaginary mode at its own wavevectors.", "The remaining notes are on the crystal's structure and ground state.", "Without spin–orbit coupling, a wide gap in r²SCAN of an oxide of Bi is typically within about 10% of the measured edge of absorption."]}, "run_times": {"this_property": ["Drawing of randomly displaced supercells: 2 s on 4 vCPUs (AMD EPYC).", "r²SCAN single point, 120 runs: from 6 s (48 atoms, 2×2×2 k-mesh) to 25 s (80 atoms, 2×2×2 k-mesh) on 16 vCPUs (AMD EPYC), summing to 27 min.", "r²SCAN single point, 26 runs: from 24 s (48 atoms, 4 k-points) to 41 s (80 atoms, 2 k-points) on 4 vCPUs (AMD EPYC), summing to 14 min.", "r²SCAN DFPT permittivity and Born charges with their ground state (16 atoms, 36 k-points, further k-points of its own for the field's response): 15 s on 16 vCPUs (AMD EPYC).", "phono3py and FourPhonon, phonon Boltzmann transport with three-phonon scattering and randomly sampled four-phonon processes, after a fit of force constants to given forces (16 atoms, 441 three-phonon q-points): 15 min on 16 vCPUs (AMD EPYC).", "Together these used 12 vCPU-hours."]}}